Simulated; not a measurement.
{"formula": "LaVN2", "space_group": "C2", "property": "Bader charges", "method": {"name": "r²SCAN, with Bader's analysis of the density", "program": "our DFT code", "known_error": "In our tests on over 100 crystals, our DFT code's and VASP's mean charges of an element differed by 0.01 e in the median, and by about 0.3 e at most, in perchlorates, where our DFT code's match a calculation with all the electrons."}, "notes": ["Sites are numbered by element in the order of the structure's list, and are given only where an element's atoms differ by 0.05 e or more.", "A Bader charge is not an oxidation state: in a salt it's usually smaller, and in an alloy it also counts how the atoms share the space.", "Our own script averages the atoms' charges, and gives any maximum of the density on a bond between two like atoms of a non-metal or metalloid to those atoms.", "Electrons between the atoms, as in an electride, count as an atom's unless the density has a maximum there.", "The remaining notes are on the crystal's structure and ground state.", "r²SCAN can give a metal moments that are too large, or that the real one lacks, and can choose the wrong order."], "caution": "The crystal's structure or ground state is in some doubt; see the notes after the results.", "structure": {"cell": {"a": 9.565, "b": 5.703, "c": 6.626, "beta": 90.18}, "sites": [["La", "2a", 0, 0, 0], ["La", "4c", 0.1715, 0.4837, 0.6611], ["V", "2b", 0, 0.0491, 0.5], ["V", "4c", 0.1974, 0.4522, 0.1576], ["N", "4c", 0.0746, 0.2479, 0.316], ["N", "4c", 0.1505, 0.9175, 0.6384], ["N", "4c", 0.2354, 0.7462, 0.0393]], "relaxed_in": "r²SCAN", "starting_structure": "a calculated one from the Alexandria database"}, "values": {"mean_charges_e": {"La": 1.77, "V": 1.53, "N": -1.65}, "charges_of_unlike_sites_e": {"V1": 1.75, "V2": 1.42}, "mean_basin_volumes_Å3": {"La": 20.5, "V": 11.0, "N": 14.4}}, "ground_state": {"method": "r²SCAN", "program": "our DFT code", "energy_above_hull_meV_per_atom": 57, "magnetic_order": "antiferromagnetic"}, "notes_on_the_results": {"notes": ["The remaining notes are on the crystal's structure and ground state.", "The crystal's relaxation began in space group P3_121 with 12 atoms in the primitive cell, and didn't keep that symmetry.", "Against the structure on which the magnetic orders were first compared, the lowest one's relaxation strains the crystal by up to 2.1% and shifts atoms by up to 0.20 Å."]}, "run_times": {"this_property": ["Our DFT code, r²SCAN single point with Bader charges (24 atoms, 270 k-points, spin-polarised): 1.9 min on 16 vCPUs (AMD EPYC)."]}}